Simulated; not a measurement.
{"formula": "KNiF3", "space_group": "Pm-3m", "property": "phonon spectrum", "method": {"name": "harmonic phonons by finite displacements in r²SCAN+U", "program": "The DFT code for the forces and phonopy 4.13 for the interpolation, with our own scripts for the force constants and sums", "known_error": "In our tests of r²SCAN on magnetic insulators, mostly with a U, the highest optical frequency at Γ, without any longitudinal shift, was typically 1% from the measured one and at worst 35% (17 crystals), and the entropy, which lacks the spins' part, up to 22% too low (4)."}, "notes": ["The force constants are from frozen waves at 10 distinct wavevectors, on a superlattice that is at least 16 Å across.", "The LO–TO splitting is from Born charges and ε∞ found by perturbation theory with PBEsol+U, on the crystal as relaxed in PBEsol+U, with a U of 6.2 eV on Ni, so the longitudinal modes and the highest frequency are less sure than the rest.", "The optical frequencies at Γ are without the shift of the longitudinal modes.", "The sums over the modes are given whether or not the crystal survives to each temperature, and leave out anharmonicity, thermal expansion and the spins' part.", "An instability between the calculated wavevectors could be missed, as could a weak one to a uniform strain.", "The Debye temperature is that of a Debye spectrum with the same mean frequency, and can lie far from the usual one, which rests on the sound waves.", "The dispersion's lines are in the reciprocal axes of the conventional cell, and run from Γ up to the wave that doubles the primitive cell. A point with * is interpolated, which is least sure for the lowest branches, and can make a real mode imaginary. At ζ = 0 the longitudinal modes have their shift for that direction.", "The remaining notes are on the crystal's structure and ground state.", "In our tests on five chlorides and bromides, the gap in r²SCAN with a U was up to 1.5 eV too narrow. We have tested no fluoride, whose gap may be several eV too narrow.", "r²SCAN+U can choose the wrong magnetic order, or give one to a crystal that really has none."], "caution": "The crystal's structure or ground state is in some doubt; see the notes after the results.", "values": {"has_imaginary_modes": false, "highest_frequency_cm-1": 542, "optical_frequencies_at_gamma_cm-1": [139, 139, 139, 191, 191, 191, 240, 240, 240, 446, 446, 446], "highest_longitudinal_frequency_at_gamma_cm-1": 525, "frequencies_at_zone_boundary_cm-1": {"R": [79, 79, 79, 138, 138, 138, 252, 252, 252, 281, 281, 281, 366, 366, 542], "M": [82, 116, 133, 133, 159, 186, 186, 194, 194, 269, 302, 302, 366, 441, 513], "X": [110, 110, 115, 115, 166, 186, 186, 196, 199, 226, 226, 337, 444, 444, 475]}, "dispersion_cm-1": {"(ζ, 0, 0)": {"ζ = 0": [0, 0, 0, 139, 139, 159, 191, 191, 191, 240, 240, 289, 446, 446, 525], "ζ = 1/8*": [32, 32, 65, 138, 138, 167, 191, 191, 192, 238, 238, 292, 445, 445, 520], "ζ = 1/4": [63, 63, 117, 134, 134, 185, 189, 189, 195, 233, 233, 304, 445, 445, 506], "ζ = 3/8*": [90, 90, 127, 127, 152, 187, 187, 196, 198, 228, 228, 324, 444, 444, 486], "ζ = 1/2": [110, 110, 115, 115, 166, 186, 186, 196, 199, 226, 226, 337, 444, 444, 475]}, "(ζ, ζ, 0)": {"ζ = 0": [0, 0, 0, 139, 139, 159, 191, 191, 191, 240, 240, 289, 446, 446, 525], "ζ = 1/8*": [45, 54, 85, 137, 148, 160, 185, 190, 198, 236, 244, 293, 436, 445, 523], "ζ = 1/4": [87, 94, 133, 140, 152, 169, 176, 189, 216, 223, 260, 301, 411, 444, 520], "ζ = 3/8*": [101, 114, 132, 138, 140, 187, 187, 189, 203, 249, 286, 304, 382, 442, 516], "ζ = 1/2": [82, 116, 133, 133, 159, 186, 186, 194, 194, 269, 302, 302, 366, 441, 513]}, "(ζ, ζ, ζ)": {"ζ = 0": [0, 0, 0, 139, 139, 159, 191, 191, 191, 240, 240, 289, 446, 446, 525], "ζ = 1/8*": [62, 62, 101, 146, 146, 155, 180, 196, 196, 242, 242, 293, 436, 436, 527], "ζ = 1/4": [105, 105, 135, 147, 147, 147, 190, 212, 212, 252, 252, 295, 411, 411, 534], "ζ = 3/8*": [104, 104, 104, 134, 136, 136, 238, 241, 241, 268, 268, 285, 381, 381, 540], "ζ = 1/2": [79, 79, 79, 138, 138, 138, 252, 252, 252, 281, 281, 281, 366, 366, 542]}}, "density_of_states": {"bin_width_cm-1": 40, "percent_of_modes": [0, 2, 12, 22, 13, 15, 9, 7, 1, 4, 7, 2, 3, 4]}, "mean_frequency_cm-1": 236, "mean_frequency_by_element_cm-1": {"K": 134, "Ni": 242, "F": 268}, "debye_temperature_of_the_mean_frequency_K": 453, "widest_gap_cm-1": 29, "branch_groups": [{"branches": 12, "range_cm-1": [0, 337], "kinetic_energy_percent": {"F": 53, "K": 25, "Ni": 22}}, {"branches": 2, "range_cm-1": [366, 446], "kinetic_energy_percent": {"F": 87, "Ni": 13}}, {"branches": 1, "range_cm-1": [475, 542], "kinetic_energy_percent": {"F": 91}}], "zero_point_energy_meV_per_atom": 43.9, "vibrational_free_energy_meV_per_atom": {"50 K": 44, "100 K": 41, "200 K": 28, "298 K": 5, "600 K": -106, "1000 K": -312}, "vibrational_entropy_J_per_K_mol_atoms": {"50 K": 1.6, "100 K": 7.2, "200 K": 18.3, "298 K": 26.6, "600 K": 42.8, "1000 K": 55.3}, "isochoric_heat_capacity_J_per_K_mol_atoms": {"50 K": 4.4, "100 K": 12.1, "200 K": 19.4, "298 K": 22.0, "600 K": 24.1, "1000 K": 24.6}, "isochoric_specific_heat_at_298_K_J_per_g_K": 0.711, "mean_on_site_force_constant_N_per_m": {"K": 44, "Ni": 237, "F": 100}, "rms_displacement_along_one_axis_at_298_K_Å": {"K": 0.112, "Ni": 0.069, "F": 0.111}, "rms_displacement_along_one_axis_at_0_K_Å": {"K": 0.058, "Ni": 0.039, "F": 0.065}}, "measured": ["The measured highest infrared-active phonon that isn't an LO mode is 448 cm⁻¹, at room temperature, by infrared reflectivity (Dubrovin, thesis, 2021).", "A measured frequency includes anharmonicity, which a harmonic one leaves out, and a mode that the measurement doesn't see can lie higher.", "Measured: Debye temperature 478 K (cubic perovskite, 298 K, from elastic constants, from Hill-average sound velocities, ultrasonic pulse).", "Measured: Debye temperature 479 K (295 K, from elastic constants, VRH average of room-temperature elastic constants of Rousseau et al.).", "Measured: heat capacity 114.2 J/(mol K) (cubic perovskite, 298 K).", "Measured: highest zone-centre phonon 447.5 cm⁻¹ (infrared reflectivity fit).", "Measured: highest zone-centre phonon 458 cm⁻¹ (cubic perovskite, highest of three infrared-active f1u modes, infrared absorption)."], "structure": {"cell": {"a": 4.016}, "sites": [["K", "1a", 0, 0, 0], ["Ni", "1b", 0.5, 0.5, 0.5], ["F", "3c", 0, 0.5, 0.5]], "relaxed_in": "r²SCAN+U (U = 2.4 eV on Ni)", "starting_structure": "a measured one from the Crystallography Open Database"}, "ground_state": {"method": "r²SCAN+U", "program": "dft", "energy_above_hull_meV_per_atom": 0, "magnetic_order": "antiferromagnetic"}, "notes_on_the_results": {"notes": ["The zone's boundary is listed only where a wave doubles the cell. The softest mode there has 100% of its kinetic energy on F. F moves furthest.", "The forces are those of its calculated antiferromagnetic order at 0 K.", "The remaining notes are on the crystal's structure and ground state.", "Learned potentials relaxed some other structures of this formula and put them higher, and DFT didn't calculate them, so one may still be lower."]}, "run_times": {"this_property": ["r²SCAN+U single point, 6 runs (10 atoms, 4×4×4 k-mesh, spin-polarised): 8 to 18 s each on 4 vCPUs (AMD EPYC), summing to 76 s.", "r²SCAN+U single point, 19 runs (spin-polarised): from 9 s (20 atoms, 32 k-points) to 20 s (40 atoms, 16 k-points) on 16 vCPUs (AMD EPYC), summing to 4.8 min.", "PBEsol+U single point, 2 runs (10 atoms, spin-polarised): 5 s (4×4×4 k-mesh) and 9 s (7×7×7 k-mesh) on 4 vCPUs (AMD EPYC).", "PBEsol+U relaxation (10 atoms, 4×4×4 k-mesh, spin-polarised, 4 steps): 7 s on 4 vCPUs (AMD EPYC).", "PBEsol+U single point with band energies, 2 runs (10 atoms, 7×7×7 k-mesh, spin-polarised): 9 s (bands at 19 k-points) and 12 s (bands at 34 k-points) on 4 vCPUs (AMD EPYC).", "PBEsol+U DFPT permittivity and Born charges with their ground state (10 atoms, 4×4×4 k-mesh, further k-points of its own for the field's response, spin-polarised): 17 s on 4 vCPUs (AMD EPYC).", "phonopy, phonon spectrum and thermal properties from given force constants (5 atoms): 2 s on 4 vCPUs (AMD EPYC).", "phonopy, phonon density of states from given force constants (5 atoms): 3 s on 4 vCPUs (AMD EPYC).", "phonopy, phonon dispersion from given force constants (5 atoms): 1 s on 4 vCPUs (AMD EPYC).", "Together these used 86 vCPU-minutes."]}}